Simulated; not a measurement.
{"formula": "CoP3", "space_group": "Im-3", "property": "relaxed structure and ground state", "method": {"name": "vdW-DF-cx", "program": "VASP 6.6.1", "in_general": "The crystal is relaxed with density functional theory in VASP, a plane-wave PAW code, using vdW-DF-cx, a nonlocal van der Waals functional, with spin. DFT starts from a learned potential's guess (PET-MAD or PET-OMat) where that lies near the starting structure, and from the starting structure too where the guess goes far. A few collinear magnetic orders are tried wherever a moment survives, and the relaxation keeps the starting symmetry unless such an order lowers it. All this is at 0 K, for perfectly ordered crystals, without zero-point energy, spin–orbit coupling or a Hubbard U. VASP gives the energies, forces and stresses, and our own optimiser moves the atoms and the cell, with the stress corrected for the finite cutoff."}, "values": {"volume_Å3_per_atom": 14.11, "density_g_per_cm3": 4.47, "formation_energy_eV_per_atom": -0.574, "band_gap_eV": 0.0, "magnetic_order": "none"}, "structure": {"cell": {"a": 7.672}, "sites": [["Co", "8c", 0.25, 0.25, 0.25], ["P", "24g", 0, 0.1467, 0.3471]], "relaxed_in": "vdW-DF-cx", "starting_structure": "a measured one from the Crystallography Open Database", "before_relaxation": {"space_group": "Im-3", "cell": {"a": 7.711}, "sites": [["Co", "8c", 0.25, 0.25, 0.25], ["P", "24g", 0, 0.1451, 0.349]]}}, "measured": ["Measured at an unlisted temperature: a = 7.711 Å (Jeitschko et al., Zeitschrift für anorganische und allgemeine Chemie 626, 1112, 2000; COD 1526482). The relaxed volume is 1.5% smaller. In the measured cell, the relaxed fractional coordinates put every atom within 0.02 Å of its measured place."], "notes_on_the_results": {"notes": ["Relaxed CoP₃: space group Im-3, 16 atoms in the primitive cell, 14.11 Å³ per atom, 4.47 g/cm³", "Neighbours: Co has 6 P at 2.21 Å [CoP₆ octahedron, angles 84 to 96°]. P has 2 Co at 2.21 Å and 2 P at 2.25 and 2.35 Å. The shortest Co–Co distance is 3.84 Å.", "Formation energy: −0.574 eV per atom, from ferromagnetic hcp Co (space group P6_3/mmc) and black P (space group Cmce; measured enthalpies start from red P or else from white P, which lies higher).", "Magnetism: no moments. No lower state came from starting with parallel spins.", "Band gap (vdW-DF-cx): none, as the valence and conduction bands overlap, by at least 0.14 eV. The density of states at the Fermi level, averaged over about 0.1 eV, is 0.03 per eV per atom."]}, "run_times": {"this_calculation": ["VASP, vdW-DF-cx single point, 5 runs (16 atoms): from 32 s (3×3×3 k-mesh, spin-polarised, light settings) to 2.0 min (6×6×6 k-mesh) on 32 vCPUs (AMD EPYC), summing to 5.5 min.", "The learned potential PET-OMat, finite-difference Hessian to precondition DFT's relaxation (16 atoms): 10 s on 4 vCPUs (Intel Xeon).", "VASP, vdW-DF-cx relaxation (16 atoms, 5×5×5 k-mesh, 4 steps): 2.9 min on 32 vCPUs (AMD EPYC).", "VASP, vdW-DF-cx single point with band energies (16 atoms, 6×6×6 k-mesh, bands at 177 k-points): 4.8 min on 32 vCPUs (AMD EPYC).", "Together these used 7.0 vCPU-hours."]}}